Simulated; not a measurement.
{"formula": "Ni5V(PO4)6", "space_group": "R3", "property": "electric field gradients and quadrupole couplings", "method": {"name": "r²SCAN+U (U = 2.4 eV on Ni and 1 eV on V)", "program": "our DFT code", "known_error": "In our tests on 74 crystals, none a known magnet or with a U, 83 quadrupole couplings lay typically 10% from the measured ones, but small ones can be far off, and in four salts with nearly degenerate d orbitals Fe's Mössbauer splittings were mostly 1.6 to 3 times too large."}, "notes": ["The gradients are for atoms at rest. Vzz is the tensor's principal value of largest size. A coupling is the size of eQVzz/h, for the isotope's tabulated quadrupole moment Q (Stone, IAEA, INDC(NDS)-0833, 2021). A site's number counts its element's sites in the structure's order.", "The gradients are those of the magnetic state, whose order, uneven filling of the orbitals or slight distortion can give a site a gradient or an asymmetry that the structure's symmetry forbids. Where it makes a site's atoms differ, the largest is given. An NQR line leaves out the hyperfine field of that order, which would split it.", "The remaining notes are on the crystal's structure and ground state.", "In our tests on oxides of divalent Mn or Ni, the gap in r²SCAN with a U was mostly too narrow, by up to 1.8 eV.", "r²SCAN+U can choose the wrong magnetic order, or give one to a crystal that really has none."], "caution": "Some of these results are doubtful; see the notes after them.", "values": {"sites": {"Ni1": {"Vzz_1e21_V_per_m2": 0.46, "asymmetry": 0.0, "isotope": "61Ni", "quadrupole_coupling_size_MHz": 1.79, "highest_NQR_line_MHz": 0.897}, "Ni2": {"Vzz_1e21_V_per_m2": 0.013, "asymmetry": 0.0, "isotope": "61Ni", "quadrupole_coupling_size_MHz": 0.051, "highest_NQR_line_MHz": 0.025}, "Ni3": {"Vzz_1e21_V_per_m2": -0.63, "asymmetry": 0.0, "isotope": "61Ni", "quadrupole_coupling_size_MHz": 2.48, "highest_NQR_line_MHz": 1.24}, "Ni4": {"Vzz_1e21_V_per_m2": 0.44, "asymmetry": 0.0, "isotope": "61Ni", "quadrupole_coupling_size_MHz": 1.71, "highest_NQR_line_MHz": 0.854}, "Ni5": {"Vzz_1e21_V_per_m2": 0.01, "asymmetry": 0.0, "isotope": "61Ni", "quadrupole_coupling_size_MHz": 0.038, "highest_NQR_line_MHz": 0.019}, "V": {"Vzz_1e21_V_per_m2": 0.34, "asymmetry": 0.0, "Vzz_axis": "along c", "isotope": "51V", "quadrupole_coupling_size_MHz": 0.428, "highest_NQR_line_MHz": 0.092}, "P1": {"Vzz_1e21_V_per_m2": 2.26, "asymmetry": 0.5}, "P2": {"Vzz_1e21_V_per_m2": 4.48, "asymmetry": 0.09}, "O1": {"Vzz_1e21_V_per_m2": 8.04, "asymmetry": 0.98, "isotope": "17O", "quadrupole_coupling_size_MHz": 4.98, "highest_NQR_line_MHz": 1.32}, "O2": {"Vzz_1e21_V_per_m2": 9.58, "asymmetry": 0.5, "isotope": "17O", "quadrupole_coupling_size_MHz": 5.93, "highest_NQR_line_MHz": 1.7}, "O3": {"Vzz_1e21_V_per_m2": -9.05, "asymmetry": 0.78, "isotope": "17O", "quadrupole_coupling_size_MHz": 5.6, "highest_NQR_line_MHz": 1.54}, "O4": {"Vzz_1e21_V_per_m2": -11.4, "asymmetry": 0.26, "isotope": "17O", "quadrupole_coupling_size_MHz": 7.06, "highest_NQR_line_MHz": 2.09}, "O5": {"Vzz_1e21_V_per_m2": 9.66, "asymmetry": 0.18, "isotope": "17O", "quadrupole_coupling_size_MHz": 5.98, "highest_NQR_line_MHz": 1.78}, "O6": {"Vzz_1e21_V_per_m2": 9.34, "asymmetry": 0.65, "isotope": "17O", "quadrupole_coupling_size_MHz": 5.78, "highest_NQR_line_MHz": 1.62}, "O7": {"Vzz_1e21_V_per_m2": -9.74, "asymmetry": 0.71, "isotope": "17O", "quadrupole_coupling_size_MHz": 6.03, "highest_NQR_line_MHz": 1.67}, "O8": {"Vzz_1e21_V_per_m2": 9.17, "asymmetry": 0.87, "isotope": "17O", "quadrupole_coupling_size_MHz": 5.68, "highest_NQR_line_MHz": 1.53}}}, "structure": {"cell": {"a": 8.494, "c": 20.244}, "sites": [["Ni", "3a", 0, 0, 0], ["Ni", "3a", 0, 0, 0.1393], ["Ni", "3a", 0, 0, 0.2792], ["Ni", "3a", 0, 0, 0.5037], ["Ni", "3a", 0, 0, 0.6428], ["V", "3a", 0, 0, 0.7868], ["P", "9b", 0.0002, 0.7016, 0.3933], ["P", "9b", 0.0033, 0.2971, 0.893], ["O", "9b", 0.01, 0.8097, 0.4531], ["O", "9b", 0.0427, 0.1994, 0.5724], ["O", "9b", 0.0543, 0.2192, 0.9514], ["O", "9b", 0.1365, 0.6723, 0.997], ["O", "9b", 0.1582, 0.4805, 0.4981], ["O", "9b", 0.156, 0.4875, 0.8764], ["O", "9b", 0.1595, 0.668, 0.7343], ["O", "9b", 0.1762, 0.157, 0.7196]], "relaxed_in": "r²SCAN+U (U = 2.4 eV on Ni and 1 eV on V)", "starting_structure": "a calculated one from the Alexandria database"}, "ground_state": {"method": "r²SCAN+U", "program": "our DFT code", "energy_above_hull_meV_per_atom": 120, "magnetic_order": "antiferromagnetic"}, "notes_on_the_results": {"notes": ["By Löwdin's projections, V's d orbitals hold 3.06 electrons, and dxy + dx²−y² − (dxz + dyz)/2 − dz² is +0.04, with z along the axis of Vzz. These counts move charge from anions to cations, so they compare only between sites with like neighbours, and to about 0.03 electron. A positive imbalance makes Vzz more positive, but uneven p orbitals, which aren't counted, often outweigh it.", "The gradient at Ni1, Ni2, Ni3, Ni4 and Ni5 is less sure than the known error says. In our repeats of gradients over 0.3 × 10²¹ V/m² that passed our other checks, our DFT code's and VASP's sizes differed by over a quarter at 17 of 48 sites of Ni and 12 of 44 of Ir, against 4% of all others.", "Where the asymmetry is near 1, Vzz's sign and axis say little.", "The remaining notes are on the crystal's structure and ground state.", "The electrons with a U may settle in several states, and this is the lowest that a search found in this cell."]}, "run_times": {"this_property": ["Our DFT code, r²SCAN+U single point with electric field gradients (72 atoms, 49 k-points, spin-polarised): 2.1 min on 16 vCPUs (AMD EPYC).", "Our DFT code, r²SCAN+U single point (72 atoms, 49 k-points, spin-polarised): 2.3 min on 16 vCPUs (AMD EPYC).", "Together these used 71 vCPU-minutes."]}}